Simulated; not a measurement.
{"formula": "Y6GaP2S3", "space_group": "C2/m", "property": "Bader charges", "method": {"name": "r²SCAN, with Bader's analysis of the density", "program": "our DFT code", "known_error": "In our tests on over 100 crystals, our DFT code's and VASP's mean charges of an element differed by 0.01 e in the median, and by about 0.3 e at most, in perchlorates, where our DFT code's match a calculation with all the electrons."}, "notes": ["Sites are numbered by element in the order of the structure's list, and are given only where an element's atoms differ by 0.05 e or more.", "A Bader charge is not an oxidation state: in a salt it's usually smaller, and in an alloy it also counts how the atoms share the space.", "Our own script averages the atoms' charges, and gives any maximum of the density on a bond between two like atoms of a non-metal or metalloid to those atoms.", "Electrons between the atoms, as in an electride, count as an atom's unless the density has a maximum there."], "values": {"mean_charges_e": {"Y": 1.78, "Ga": -1.96, "P": -1.99, "S": -1.57}, "charges_of_unlike_sites_e": {"Y1": 1.78, "Y2": 1.83, "Y3": 1.71}, "mean_basin_volumes_Å3": {"Y": 15.5, "Ga": 32.4, "P": 30.2, "S": 28.4}}, "structure": {"cell": {"a": 17.483, "b": 3.949, "c": 8.077, "beta": 103.41}, "sites": [["Y", "4i", 0.166, 0, 0.0884], ["Y", "4i", 0.1695, 0, 0.5779], ["Y", "4i", 0.499, 0, 0.7459], ["Ga", "2a", 0, 0, 0], ["P", "4i", 0.3326, 0, 0.6646], ["S", "2c", 0, 0, 0.5], ["S", "4i", 0.3312, 0, 0.1688]], "relaxed_in": "r²SCAN", "starting_structure": "a calculated one from the Alexandria database"}, "ground_state": {"method": "r²SCAN", "program": "our DFT code", "energy_above_hull_meV_per_atom": 34, "magnetic_order": "none"}, "run_times": {"this_property": ["Our DFT code, r²SCAN single point with Bader charges (12 atoms, 405 k-points): 28 s on 16 vCPUs (Intel Xeon)."]}}